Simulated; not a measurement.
{"formula": "GaZr2(PO4)3", "space_group": "R-3c", "property": "band gap", "method": {"name": "HSE06, without phonons or spin–orbit coupling, but for the values that name the coupling", "program": "dft"}, "notes": ["Coordinates of k are in the reciprocal axes of the conventional cell."], "structure": {"cell": {"a": 8.8, "c": 23.79}, "sites": [["Ga", "6b", 0, 0, 0], ["Zr", "12c", 0, 0, 0.1486], ["P", "18e", 0.2879, 0, 0.25], ["O", "36f", 0.0255, 0.1977, 0.906], ["O", "36f", 0.0357, 0.2077, 0.1981]], "relaxed_in": "r²SCAN", "starting_structure": "a calculated one from the Materials Project"}, "values": {"band_gap_eV": 5.74, "gap_type": "direct", "valence_top_at": "zone-boundary point k = (0, 0.5, 1)", "conduction_bottom_at": "zone-boundary point k = (0, 0.5, 1)", "least_direct_gap_eV": 5.74, "band_gap_with_spin_orbit_eV": 5.74}, "ground_state": {"method": "r²SCAN", "program": "dft", "energy_above_hull_meV_per_atom": 44, "band_gap_eV": 4.83, "magnetic_order": "none"}, "notes_on_the_results": {"notes": ["Spin–orbit coupling doesn't change the gap in r²SCAN on this structure, and so is taken not to change HSE06's."], "on_the_method": {"known_error": "In our tests on crystals other than halides to which it gave 4 to 6 eV, HSE06 missed 14 measured band gaps by 0.4 eV on average, nearly always too narrow, and 28 edges of absorption by as much, either way."}}, "run_times": {"this_property": ["HSE06 single point with band energies (36 atoms, 16 k-points, bands at 2 k-points): 44 s on 16 vCPUs (AMD EPYC).", "r²SCAN+SOC single point with band energies (36 atoms, 25 k-points, with a search for the band edges over many further k-points): 25 s on 16 vCPUs (Intel Xeon).", "Together these used 18 vCPU-minutes.", "Of these, the runs added for a study of the band edges with spin–orbit coupling (methods run: r²SCAN+SOC) used 6.7 vCPU-minutes.", "A calculation may also rest on runs that weren't added for it."]}}